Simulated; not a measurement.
{"formula": "Li3IO4", "space_group": "Pmn2_1", "property": "band gap", "method": {"name": "HSE06, without phonons or spin–orbit coupling, but for the values that name the coupling", "program": "dft", "known_error": "In our tests on crystals other than halides to which it gave 4 to 6 eV, HSE06 missed 14 measured band gaps by 0.4 eV on average, nearly always too narrow, and 28 edges of absorption by as much, either way."}, "notes": ["HSE06's band edges were sought on its k-mesh, at points where the ground state's bands lie at or near their edges, and where its own levels pointed to a narrower gap. So a place that symmetry doesn't fix is usually taken from those bands, and is only rough.", "The change that spin–orbit coupling makes to the gap is from HSE06 made self-consistent with it.", "Coordinates of k are in the reciprocal axes of the conventional cell."], "values": {"band_gap_eV": 4.68, "gap_type": "indirect", "valence_top_at": "near k = (0.42, 0.5, 0)", "conduction_bottom_at": "zone-boundary point k = (0.5, 0, 0.5)", "least_direct_gap_eV": 4.87, "least_direct_gap_at": "zone-boundary point k = (0.5, 0.5, 0.5)", "band_gap_with_spin_orbit_eV": 4.58, "least_direct_gap_with_spin_orbit_eV": 4.72}, "structure": {"cell": {"a": 6.409, "b": 5.624, "c": 5.486}, "sites": [["Li", "2a", 0, 0.1991, 0], ["Li", "4b", 0.2414, 0.3442, 0.4954], ["I", "2a", 0, 0.8411, 0.3909], ["O", "2a", 0, 0.1822, 0.3573], ["O", "2a", 0, 0.8446, 0.0481], ["O", "4b", 0.2469, 0.3376, 0.8564]], "relaxed_in": "r²SCAN", "starting_structure": "a calculated one from the Alexandria database"}, "ground_state": {"method": "r²SCAN", "program": "dft", "energy_above_hull_meV_per_atom": 121, "band_gap_eV": 3.85, "band_gap_with_spin_orbit_eV": 3.76, "magnetic_order": "none"}, "run_times": {"this_property": ["HSE06 single point with band energies, 2 runs (16 atoms): 21 s (3×3×3 k-mesh, bands at 3 k-points) and 25 s (36 k-points, bands at 9 k-points) on 16 vCPUs (Intel Xeon).", "HSE06+SOC single point with band energies (16 atoms, 3×3×3 k-mesh, bands at 3 k-points): 64 s on 16 vCPUs (Intel Xeon).", "Together these used 29 vCPU-minutes."]}}